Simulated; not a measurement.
{"formula": "Ag8GeS6", "space_group": "Pna2_1", "property": "electric field gradients and quadrupole couplings", "method": {"name": "r²SCAN", "program": "dft", "known_error": "In our tests on 74 crystals, 83 quadrupole couplings of various elements lay typically 10% from the measured ones, and within 25% four times in five, though small ones can be far off."}, "notes": ["The gradients are for atoms at rest. Vzz is the tensor's principal value of largest size. A coupling is the size of eQVzz/h, for the isotope's tabulated quadrupole moment Q (Stone, IAEA, INDC(NDS)-0833, 2021). A site's number counts its element's sites in the structure's order.", "The remaining notes are on the crystal's structure and ground state.", "r²SCAN puts Cu's and Ag's filled d levels too high, so such a compound's gap is typically 0.6 to 1.1 eV too narrow, and can close."], "caution": "Some of these results are doubtful; see the notes after them.", "values": {"sites": {"Ag1": {"Vzz_1e21_V_per_m2": 11.1, "asymmetry": 0.64}, "Ag2": {"Vzz_1e21_V_per_m2": 1.86, "asymmetry": 0.86}, "Ag3": {"Vzz_1e21_V_per_m2": 7.37, "asymmetry": 0.93}, "Ag4": {"Vzz_1e21_V_per_m2": -12.1, "asymmetry": 0.65}, "Ag5": {"Vzz_1e21_V_per_m2": 12.9, "asymmetry": 0.36}, "Ag6": {"Vzz_1e21_V_per_m2": 9.63, "asymmetry": 0.54}, "Ag7": {"Vzz_1e21_V_per_m2": -6.04, "asymmetry": 0.93}, "Ag8": {"Vzz_1e21_V_per_m2": -15.4, "asymmetry": 0.19}, "Ge": {"Vzz_1e21_V_per_m2": 1.49, "asymmetry": 0.48, "isotope": "73Ge", "quadrupole_coupling_size_MHz": 7.04, "highest_NQR_line_MHz": 1.15}, "S1": {"Vzz_1e21_V_per_m2": 11.2, "asymmetry": 0.4, "Vzz_axis": "towards a neighbouring Ge", "isotope": "33S", "quadrupole_coupling_size_MHz": 18.8, "highest_NQR_line_MHz": 9.62}, "S2": {"Vzz_1e21_V_per_m2": -2.31, "asymmetry": 0.77, "Vzz_axis": "at 56° to its shortest bond (to Ag)", "isotope": "33S", "quadrupole_coupling_size_MHz": 3.88, "highest_NQR_line_MHz": 2.12}, "S3": {"Vzz_1e21_V_per_m2": 2.62, "asymmetry": 0.8, "Vzz_axis": "at 53° to its shortest bond (to Ag)", "isotope": "33S", "quadrupole_coupling_size_MHz": 4.4, "highest_NQR_line_MHz": 2.42}, "S4": {"Vzz_1e21_V_per_m2": 10.2, "asymmetry": 0.53, "Vzz_axis": "towards a neighbouring Ge", "isotope": "33S", "quadrupole_coupling_size_MHz": 17.1, "highest_NQR_line_MHz": 8.96}, "S5": {"Vzz_1e21_V_per_m2": 10.0, "asymmetry": 0.49, "Vzz_axis": "towards a neighbouring Ge", "isotope": "33S", "quadrupole_coupling_size_MHz": 16.8, "highest_NQR_line_MHz": 8.73}, "S6": {"Vzz_1e21_V_per_m2": 11.3, "asymmetry": 0.21, "Vzz_axis": "towards a neighbouring Ge", "isotope": "33S", "quadrupole_coupling_size_MHz": 18.9, "highest_NQR_line_MHz": 9.53}}}, "structure": {"cell": {"a": 15.187, "b": 7.489, "c": 10.618}, "sites": [["Ag", "4a", 0.0137, 0.0175, 0], ["Ag", "4a", 0.059, 0.2337, 0.2236], ["Ag", "4a", 0.0683, 0.5725, 0.9048], ["Ag", "4a", 0.0911, 0.6064, 0.5825], ["Ag", "4a", 0.1324, 0.2698, 0.7582], ["Ag", "4a", 0.2234, 0.0057, 0.9714], ["Ag", "4a", 0.2305, 0.8765, 0.5755], ["Ag", "4a", 0.2407, 0.6353, 0.7945], ["Ge", "4a", 0.1234, 0.7317, 0.2372], ["S", "4a", 0.004, 0.7274, 0.1164], ["S", "4a", 0.1139, 0.8259, 0.7549], ["S", "4a", 0.1204, 0.2709, -0.0056], ["S", "4a", 0.1217, 0.4942, 0.3631], ["S", "4a", 0.1276, 0.9727, 0.3612], ["S", "4a", 0.2402, 0.7286, 0.1125]], "relaxed_in": "r²SCAN", "starting_structure": "a measured one from the Crystallography Open Database"}, "ground_state": {"method": "r²SCAN", "program": "dft", "energy_above_hull_meV_per_atom": 0, "magnetic_order": "none"}, "notes_on_the_results": {"notes": ["By Löwdin's projections, S1's p orbital along the axis of Vzz holds 1.35 electrons, and the two across it 1.73 each on average; S4's p orbital along the axis of Vzz holds 1.36 electrons, and the two across it 1.72 each on average; S6's p orbital along the axis of Vzz holds 1.34 electrons, and the two across it 1.72 each on average. These counts move charge from anions to cations, so they compare only between sites with like neighbours, and to about 0.03 electron. In our tests such counts followed large changes of a gradient, but not always those of about 10%.", "Where the asymmetry is near 1, Vzz's sign and axis say little."]}, "run_times": {"this_property": ["r²SCAN single point with electric field gradients (60 atoms, 36 k-points): 76 s on 16 vCPUs (AMD EPYC).", "r²SCAN single point (60 atoms, 36 k-points): 2.6 min on 16 vCPUs (AMD EPYC).", "Together these used 62 vCPU-minutes."]}}